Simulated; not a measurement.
{"formula": "YCrSe3", "space_group": "Pnma", "property": "band gap", "method": {"name": "HSE06, without phonons or spin–orbit coupling", "program": "dft", "known_error": "In our tests on 44 magnetic insulators of 3d metals, HSE06 missed the measured gap, mostly an edge of absorption, by 0.7 eV on average, and was usually too wide."}, "notes": ["HSE06 can open a false gap in a magnetic chalcogenide, pnictide or intermetallic compound of V, Cr, Fe, Co or Ni that is really a metal, or make a real gap far too wide: in one of our tests three times the measured one.", "The remaining notes are on the crystal's structure and ground state.", "r²SCAN can choose the wrong magnetic order, or give one to a crystal that really has none."], "caution": "The crystal's structure or ground state is in some doubt; see the notes after the results.", "structure": {"cell": {"a": 8.467, "b": 3.861, "c": 13.184}, "sites": [["Y", "4c", 0.0586, 0.25, 0.1744], ["Cr", "4c", 0.3313, 0.25, 0.9553], ["Se", "4c", 0.1995, 0.25, 0.7841], ["Se", "4c", 0.3472, 0.25, 0.5165], ["Se", "4c", 0.5042, 0.25, 0.1077]], "relaxed_in": "r²SCAN", "starting_structure": "a guess, made by putting other elements into another crystal's structure, and relaxing or resizing it with learned potentials"}, "values": {"band_gap_eV": 0.72, "gap_type": "direct", "valence_top_at": "Γ", "conduction_bottom_at": "Γ", "least_direct_gap_eV": 0.72}, "ground_state": {"method": "r²SCAN", "program": "dft", "energy_above_hull_meV_per_atom": 55, "band_gap_eV": 0.47, "magnetic_order": "antiferromagnetic", "kind_of_order_is_decided_in_this_method": false}, "notes_on_the_results": {"notes": ["The remaining notes are on the crystal's structure and ground state.", "The magnetic order is undecided, since the lowest states are too close to rank with confidence.", "The gap depends on the order: in r²SCAN and on the same k-points, another state, with a net moment of 3.0 μB per formula unit, has a gap that is 0.23 eV narrower."]}, "run_times": {"this_property": ["HSE06 single point with band energies (20 atoms, 24 k-points, bands at 2 k-points, spin-polarised): 1.7 min on 16 vCPUs (AMD EPYC).", "HSE06 single point with band energies (20 atoms, 24 k-points, bands at 2 k-points, spin-polarised): 75 s on 32 vCPUs (AMD EPYC).", "PBEsol+U single point, 6 runs (20 atoms, 6 k-points, spin-polarised): 12 to 18 s each on 4 vCPUs (AMD EPYC), summing to 91 s.", "PBEsol+U search for the lowest filling of the orbitals (20 atoms, 6 k-points, spin-polarised, light settings): 16 s on 4 vCPUs (AMD EPYC).", "Together these used 75 vCPU-minutes."]}}